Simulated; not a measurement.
{"formula": "Ba2MnV2O8(OH)", "space_group": "P2_1/m", "property": "infrared spectrum", "method": {"name": "r²SCAN+U (U = 1.7 eV on Mn and 1 eV on V), from the harmonic vibrations at Γ and the Born charges, with those charges from Berry phases, and with the electronic permittivity in HSE06", "program": "dft", "known_error": "In our tests of r²SCAN on 200 measured infrared and Raman lines of 41 crystals, half of the frequencies were within 1.6% and nine in ten within 7%, soft ones worst, but no intensity was compared with a measurement; none of those tests was on a magnet."}, "notes": ["In our tests HSE06's electronic permittivity was 5% below the measured one in MnO, and 7 to 25% below PBEsol+U's in four oxides.", "By symmetry, the optical modes are 26Ag + 16Bg, seen in Raman spectra alone; and 18Au + 27Bu, seen in infrared spectra alone.", "Only a few kinds of bond are examined in naming a mode's motion, so it may also stretch others.", "The lines are at their harmonic, transverse frequencies, and a negative one is imaginary. Stability away from Γ wasn't calculated. Intensities are areas, averaged over directions and for a mole of the formula as it's written. A relative one has the largest as 100, and is null where symmetry forbids the line. Brackets give the direction of the field that is absorbed. Only the main shares of the kinetic energy are given.", "Harmonic stretches of bonds to H lie several per cent above the real ones.", "The remaining notes are on the crystal's structure and ground state.", "In our tests on oxides, the gap in r²SCAN with a U missed measured ones by 0.5 eV on average, and was about as often too wide as too narrow.", "r²SCAN+U can choose the wrong magnetic order, or give one to a crystal that really has none."], "caution": "Some of these results are doubtful; see the notes after them.", "structure": {"cell": {"a": 7.884, "b": 6.213, "c": 9.057, "beta": 112.2}, "sites": [["Ba", "2e", 0.2661, 0.25, 0.7584], ["Ba", "2e", 0.6764, 0.25, 0.5895], ["Mn", "2a", 0, 0, 0], ["V", "2e", 0.0489, 0.25, 0.3311], ["V", "2e", 0.4487, 0.25, 0.1736], ["O", "2e", 0.2142, 0.25, 0.0504], ["O", "2e", 0.2686, 0.25, 0.4528], ["O", "2e", 0.5699, 0.25, 0.054], ["O", "2e", 0.8368, 0.25, 0.9389], ["O", "2e", 0.9273, 0.25, 0.4469], ["O", "4f", 0.0059, 0.0132, 0.2145], ["O", "4f", 0.4947, 0.5307, 0.7048], ["H", "2e", 0.7422, 0.25, 0.9877]], "relaxed_in": "r²SCAN+U (U = 1.7 eV on Mn and 1 eV on V)", "starting_structure": "a measured one from the Crystallography Open Database"}, "values": {"infrared_active_lines": 45, "strongest_line_cm-1": 3024, "its_intensity_km_per_mol": 3898, "total_intensity_km_per_mol": 14892, "highest_polar_longitudinal_frequency_cm-1": 3067, "lines": [{"frequency_cm-1": -6, "symmetry": "Au (∥ b)", "relative_intensity": 0, "raman_active": false, "kinetic_energy": "Ba 61%, O 35%"}, {"frequency_cm-1": 42, "symmetry": "Bg", "relative_intensity": null, "raman_active": true, "kinetic_energy": "Ba 84%"}, {"frequency_cm-1": 74, "symmetry": "Ag", "relative_intensity": null, "raman_active": true, "kinetic_energy": "Ba 82%"}, {"frequency_cm-1": 81, "symmetry": "Bu (⊥ b)", "relative_intensity": 0, "raman_active": false, "kinetic_energy": "Ba 68%, O 23%"}, {"frequency_cm-1": 82, "symmetry": "Au (∥ b)", "relative_intensity": 3, "raman_active": false, "kinetic_energy": "Ba 46%, O 33%"}, {"frequency_cm-1": 82, "symmetry": "Bg", "relative_intensity": null, "raman_active": true, "kinetic_energy": "Ba 81%"}, {"frequency_cm-1": 96, "symmetry": "Ag", "relative_intensity": null, "raman_active": true, "kinetic_energy": "Ba 94%"}, {"frequency_cm-1": 99, "symmetry": "Ag", "relative_intensity": null, "raman_active": true, "kinetic_energy": "Ba 95%"}, {"frequency_cm-1": 102, "symmetry": "Bu (⊥ b)", "relative_intensity": 0, "raman_active": false, "kinetic_energy": "Ba 51%, O 24%, Mn 18%"}, {"frequency_cm-1": 104, "symmetry": "Au (∥ b)", "relative_intensity": 1, "raman_active": false, "kinetic_energy": "O 72%, V 20%"}, {"frequency_cm-1": 112, "symmetry": "Bu (⊥ b)", "relative_intensity": 5, "raman_active": false, "kinetic_energy": "Ba 53%, O 29%"}, {"frequency_cm-1": 116, "symmetry": "Ag", "relative_intensity": null, "raman_active": true, "kinetic_energy": "Ba 42%, O 35%, V 23%"}, {"frequency_cm-1": 125, "symmetry": "Au (∥ b)", "relative_intensity": 0, "raman_active": false, "kinetic_energy": "O 52%, Ba 23%, Mn 21%"}, {"frequency_cm-1": 129, "symmetry": "Bg", "relative_intensity": null, "raman_active": true, "kinetic_energy": "O 61%, V 25%"}, {"frequency_cm-1": 130, "symmetry": "Ag", "relative_intensity": null, "raman_active": true, "kinetic_energy": "Ba 62%, O 24%"}, {"frequency_cm-1": 134, "symmetry": "Au (∥ b)", "relative_intensity": 0, "raman_active": false, "kinetic_energy": "Mn 52%, O 38%"}, {"frequency_cm-1": 138, "symmetry": "Bu (⊥ b)", "relative_intensity": 0, "raman_active": false, "kinetic_energy": "Ba 86%"}, {"frequency_cm-1": 145, "symmetry": "Ag", "relative_intensity": null, "raman_active": true, "kinetic_energy": "O 81%"}, {"frequency_cm-1": 145, "symmetry": "Bg", "relative_intensity": null, "raman_active": true, "kinetic_energy": "O 57%, V 34%"}, {"frequency_cm-1": 149, "symmetry": "Bu (⊥ b)", "relative_intensity": 3, "raman_active": false, "kinetic_energy": "O 38%, V 28%, Ba 25%"}, {"frequency_cm-1": 160, "symmetry": "Bu (⊥ b)", "relative_intensity": 5, "raman_active": false, "kinetic_energy": "O 48%, V 36%"}, {"frequency_cm-1": 161, "symmetry": "Ag", "relative_intensity": null, "raman_active": true, "kinetic_energy": "O 55%, V 41%"}, {"frequency_cm-1": 169, "symmetry": "Ag", "relative_intensity": null, "raman_active": true, "kinetic_energy": "O 55%, V 40%"}, {"frequency_cm-1": 170, "symmetry": "Bg", "relative_intensity": null, "raman_active": true, "kinetic_energy": "O 84%"}, {"frequency_cm-1": 176, "symmetry": "Au (∥ b)", "relative_intensity": 0, "raman_active": false, "kinetic_energy": "Mn 51%, O 47%"}, {"frequency_cm-1": 179, "symmetry": "Ag", "relative_intensity": null, "raman_active": true, "kinetic_energy": "O 68%, V 27%"}, {"frequency_cm-1": 181, "symmetry": "Bu (⊥ b)", "relative_intensity": 0, "raman_active": false, "kinetic_energy": "O 76%"}, {"frequency_cm-1": 187, "symmetry": "Au (∥ b)", "relative_intensity": 3, "raman_active": false, "kinetic_energy": "O 76%"}, {"frequency_cm-1": 197, "symmetry": "Bg", "relative_intensity": null, "raman_active": true, "kinetic_energy": "O 95%"}, {"frequency_cm-1": 209, "symmetry": "Bu (⊥ b)", "relative_intensity": 5, "raman_active": false, "kinetic_energy": "O 56%, V 24%, Mn 18%"}, {"frequency_cm-1": 218, "symmetry": "Bg", "relative_intensity": null, "raman_active": true, "kinetic_energy": "O 87%"}, {"frequency_cm-1": 220, "symmetry": "Bu (⊥ b)", "relative_intensity": 2, "raman_active": false, "kinetic_energy": "O 59%, V 20%, Mn 19%"}, {"frequency_cm-1": 225, "symmetry": "Ag", "relative_intensity": null, "raman_active": true, "kinetic_energy": "O 77%, V 19%"}, {"frequency_cm-1": 227, "symmetry": "Au (∥ b)", "relative_intensity": 0, "raman_active": false, "kinetic_energy": "O 77%, V 19%"}, {"frequency_cm-1": 238, "symmetry": "Bu (⊥ b)", "relative_intensity": 2, "raman_active": false, "kinetic_energy": "O 53%, Mn 32%"}, {"frequency_cm-1": 239, "symmetry": "Au (∥ b)", "relative_intensity": 4, "raman_active": false, "kinetic_energy": "Mn 56%, O 41%"}, {"frequency_cm-1": 250, "symmetry": "Bg", "relative_intensity": null, "raman_active": true, "kinetic_energy": "O 94%"}, {"frequency_cm-1": 282, "symmetry": "Ag", "relative_intensity": null, "raman_active": true, "kinetic_energy": "O 83%"}, {"frequency_cm-1": 285, "symmetry": "Au (∥ b)", "relative_intensity": 0, "raman_active": false, "kinetic_energy": "O 61%, Mn 24%, V 16%"}, {"frequency_cm-1": 296, "symmetry": "Bu (⊥ b)", "relative_intensity": 4, "raman_active": false, "kinetic_energy": "Mn 69%, O 27%"}, {"frequency_cm-1": 321, "symmetry": "Bg", "relative_intensity": null, "raman_active": true, "kinetic_energy": "O 98%"}, {"frequency_cm-1": 323, "symmetry": "Au (∥ b)", "relative_intensity": 0, "raman_active": false, "kinetic_energy": "O 91%"}, {"frequency_cm-1": 326, "symmetry": "Ag", "relative_intensity": null, "raman_active": true, "kinetic_energy": "O 96%"}, {"frequency_cm-1": 342, "symmetry": "Bu (⊥ b)", "relative_intensity": 2, "raman_active": false, "kinetic_energy": "O 94%"}, {"frequency_cm-1": 346, "symmetry": "Bg", "relative_intensity": null, "raman_active": true, "kinetic_energy": "O 97%"}, {"frequency_cm-1": 347, "symmetry": "Bu (⊥ b)", "relative_intensity": 1, "raman_active": false, "kinetic_energy": "O 83%"}, {"frequency_cm-1": 349, "symmetry": "Au (∥ b)", "relative_intensity": 0, "raman_active": false, "kinetic_energy": "O 89%"}, {"frequency_cm-1": 354, "symmetry": "Bg", "relative_intensity": null, "raman_active": true, "kinetic_energy": "O 91%"}, {"frequency_cm-1": 364, "symmetry": "Ag", "relative_intensity": null, "raman_active": true, "kinetic_energy": "O 94%"}, {"frequency_cm-1": 372, "symmetry": "Au (∥ b)", "relative_intensity": 2, "raman_active": false, "kinetic_energy": "O 89%"}, {"frequency_cm-1": 373, "symmetry": "Ag", "relative_intensity": null, "raman_active": true, "kinetic_energy": "O 84%, V 16%"}, {"frequency_cm-1": 377, "symmetry": "Bg", "relative_intensity": null, "raman_active": true, "kinetic_energy": "O 86%"}, {"frequency_cm-1": 378, "symmetry": "Bu (⊥ b)", "relative_intensity": 2, "raman_active": false, "kinetic_energy": "O 85%"}, {"frequency_cm-1": 382, "symmetry": "Bu (⊥ b)", "relative_intensity": 2, "raman_active": false, "kinetic_energy": "O 80%"}, {"frequency_cm-1": 386, "symmetry": "Ag", "relative_intensity": null, "raman_active": true, "kinetic_energy": "O 80%, V 19%"}, {"frequency_cm-1": 396, "symmetry": "Bu (⊥ b)", "relative_intensity": 1, "raman_active": false, "kinetic_energy": "O 86%"}, {"frequency_cm-1": 415, "symmetry": "Bu (⊥ b)", "relative_intensity": 0, "raman_active": false, "kinetic_energy": "O 79%, V 18%"}, {"frequency_cm-1": 416, "symmetry": "Ag", "relative_intensity": null, "raman_active": true, "kinetic_energy": "O 92%"}, {"frequency_cm-1": 442, "symmetry": "Ag", "relative_intensity": null, "raman_active": true, "kinetic_energy": "O 93%", "motion": "shifts OH groups"}, {"frequency_cm-1": 460, "symmetry": "Ag", "relative_intensity": null, "raman_active": true, "kinetic_energy": "O 92%"}, {"frequency_cm-1": 473, "symmetry": "Au (∥ b)", "relative_intensity": 10, "raman_active": false, "kinetic_energy": "O 72%, Mn 23%", "motion": "shifts OH groups"}, {"frequency_cm-1": 493, "symmetry": "Au (∥ b)", "relative_intensity": 0, "raman_active": false, "kinetic_energy": "O 66%, Mn 26%"}, {"frequency_cm-1": 495, "symmetry": "Bu (⊥ b)", "relative_intensity": 11, "raman_active": false, "kinetic_energy": "O 68%, Mn 30%"}, {"frequency_cm-1": 495, "symmetry": "Bg", "relative_intensity": null, "raman_active": true, "kinetic_energy": "O 81%, V 17%"}, {"frequency_cm-1": 554, "symmetry": "Bu (⊥ b)", "relative_intensity": 3, "raman_active": false, "kinetic_energy": "O 61%, Mn 35%", "motion": "shifts OH groups"}, {"frequency_cm-1": 697, "symmetry": "Au (∥ b)", "relative_intensity": 29, "raman_active": false, "kinetic_energy": "O 65%, V 34%", "motion": "stretches V–O"}, {"frequency_cm-1": 732, "symmetry": "Bu (⊥ b)", "relative_intensity": 47, "raman_active": false, "kinetic_energy": "O 69%, V 30%", "motion": "stretches V–O"}, {"frequency_cm-1": 736, "symmetry": "Ag", "relative_intensity": null, "raman_active": true, "kinetic_energy": "O 71%, V 29%", "motion": "stretches V–O"}, {"frequency_cm-1": 740, "symmetry": "Bg", "relative_intensity": null, "raman_active": true, "kinetic_energy": "O 71%, V 29%", "motion": "stretches V–O"}, {"frequency_cm-1": 764, "symmetry": "Bu (⊥ b)", "relative_intensity": 31, "raman_active": false, "kinetic_energy": "O 79%, V 21%", "motion": "stretches V–O"}, {"frequency_cm-1": 806, "symmetry": "Ag", "relative_intensity": null, "raman_active": true, "kinetic_energy": "O 76%, V 23%", "motion": "stretches V–O"}, {"frequency_cm-1": 815, "symmetry": "Au (∥ b)", "relative_intensity": 29, "raman_active": false, "kinetic_energy": "O 65%, V 34%", "motion": "stretches V–O"}, {"frequency_cm-1": 819, "symmetry": "Bg", "relative_intensity": null, "raman_active": true, "kinetic_energy": "O 65%, V 34%", "motion": "stretches V–O"}, {"frequency_cm-1": 834, "symmetry": "Bu (⊥ b)", "relative_intensity": 25, "raman_active": false, "kinetic_energy": "O 66%, V 33%", "motion": "stretches V–O"}, {"frequency_cm-1": 850, "symmetry": "Ag", "relative_intensity": null, "raman_active": true, "kinetic_energy": "O 79%, V 20%", "motion": "stretches V–O"}, {"frequency_cm-1": 863, "symmetry": "Ag", "relative_intensity": null, "raman_active": true, "kinetic_energy": "O 93%", "motion": "stretches V–O"}, {"frequency_cm-1": 865, "symmetry": "Bu (⊥ b)", "relative_intensity": 14, "raman_active": false, "kinetic_energy": "O 92%", "motion": "stretches V–O"}, {"frequency_cm-1": 895, "symmetry": "Ag", "relative_intensity": null, "raman_active": true, "kinetic_energy": "O 67%, V 33%", "motion": "stretches V–O"}, {"frequency_cm-1": 898, "symmetry": "Bu (⊥ b)", "relative_intensity": 16, "raman_active": false, "kinetic_energy": "O 69%, V 31%", "motion": "stretches V–O"}, {"frequency_cm-1": 913, "symmetry": "Bu (⊥ b)", "relative_intensity": 11, "raman_active": false, "kinetic_energy": "O 82%", "motion": "stretches V–O"}, {"frequency_cm-1": 925, "symmetry": "Ag", "relative_intensity": null, "raman_active": true, "kinetic_energy": "O 71%, V 20%", "motion": "stretches V–O"}, {"frequency_cm-1": 972, "symmetry": "Ag", "relative_intensity": null, "raman_active": true, "kinetic_energy": "H 86%", "motion": "turns OH groups"}, {"frequency_cm-1": 976, "symmetry": "Bu (⊥ b)", "relative_intensity": 2, "raman_active": false, "kinetic_energy": "H 87%", "motion": "turns OH groups"}, {"frequency_cm-1": 1114, "symmetry": "Bg", "relative_intensity": null, "raman_active": true, "kinetic_energy": "H 94%", "motion": "turns OH groups"}, {"frequency_cm-1": 1122, "symmetry": "Au (∥ b)", "relative_intensity": 2, "raman_active": false, "kinetic_energy": "H 93%", "motion": "turns OH groups"}, {"frequency_cm-1": 3024, "symmetry": "Bu (⊥ b)", "relative_intensity": 100, "raman_active": false, "kinetic_energy": "H 93%", "motion": "stretches O–H"}, {"frequency_cm-1": 3040, "symmetry": "Ag", "relative_intensity": null, "raman_active": true, "kinetic_energy": "H 93%", "motion": "stretches O–H"}]}, "ground_state": {"method": "r²SCAN+U", "program": "dft", "energy_above_hull_meV_per_atom": 0, "magnetic_order": "ferromagnetic", "kind_of_order_is_decided_in_this_method": false}, "notes_on_the_results": {"notes": ["The Born charges, as means over directions and each element's atoms, are 2.93 for Ba, 3.41 for Mn, 3.70 for V, −1.94 for O and 0.82 for H. A line's dipole needn't follow from the mean Born charges, since their principal values run from 2.84 to 4.49 for Mn, from −3.89 to −0.86 for O and from 0.17 to 2.00 for H.", "The lowest vibration at Γ, at 6i cm⁻¹, is too near zero to tell whether the crystal would distort.", "The remaining notes are on the crystal's structure and ground state.", "The magnetic order is undecided, since the lowest states are too close to rank with confidence."]}, "run_times": {"this_property": ["r²SCAN+U finite-difference Γ-point phonons with their ground state, 2 runs (30 atoms, spin-polarised): 36 min (60 k-points) and 97 min (216 k-points) on 16 vCPUs.", "r²SCAN+U single point with Berry-phase polarisation, 56 runs (30 atoms, 120 k-points, spin-polarised): 48 s to 3.7 min each on 16 vCPUs, summing to 1.7 h.", "HSE06 single point (30 atoms, 24 k-points, spin-polarised): 10 min on 16 vCPUs (Intel Xeon).", "HSE06 DFPT permittivity and Born charges with their ground state (30 atoms, 24 k-points, further k-points of its own for the field's response, spin-polarised): 24 min on 32 vCPUs (Intel Xeon).", "Together these used 78 vCPU-hours."]}}